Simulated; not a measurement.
{"formula": "Pb2PoI2", "space_group": "R-3m", "property": "band gap", "method": {"name": "HSE06, without phonons or spin–orbit coupling, but for the values that name the coupling", "program": "dft", "known_error": "In our tests on ten halides of Tl or Pb, HSE06 without spin–orbit coupling missed the measured gap by 0.3 eV on average, either way."}, "notes": ["The change that spin–orbit coupling makes to the gap is from HSE06 made self-consistent with it.", "In our tests on five halides of Tl or Pb, HSE06's gap with the coupling was 0.4 to 1.0 eV narrower than the measured one.", "The remaining notes are on the crystal's structure and ground state.", "Nearly all the compounds of Po from which the hull is built are copies of like elements' compounds, so a missing competing phase is likelier than usual.", "The ground state's two gaps alone don't show whether spin–orbit coupling has inverted the bands."], "caution": "Some of these results are doubtful; see the notes after them.", "values": {"band_gap_eV": 1.71, "gap_type": "direct", "valence_top_at": "Γ", "conduction_bottom_at": "Γ", "least_direct_gap_eV": 1.71, "band_gap_with_spin_orbit_eV": 0.53, "least_direct_gap_with_spin_orbit_eV": 0.53}, "structure": {"cell": {"a": 4.622, "c": 32.485}, "sites": [["Pb", "6c", 0, 0, 0.3934], ["Po", "3a", 0, 0, 0], ["I", "6c", 0, 0, 0.2164]], "relaxed_in": "r²SCAN+rVV10", "starting_structure": "a guess, made by putting other elements into another crystal's structure, with its cell estimated from like compounds, by learned potentials and a fit to DFT's volumes"}, "ground_state": {"method": "r²SCAN+rVV10", "program": "dft", "energy_above_hull_meV_per_atom": 17, "band_gap_eV": 1.52, "band_gap_with_spin_orbit_eV": 0.43, "magnetic_order": "none"}, "notes_on_the_results": {"notes": ["In so narrow a gap the coupling may have inverted the bands, which this calculation doesn't check."]}, "run_times": {"this_property": ["HSE06 single point with band energies (5 atoms, 50 k-points, bands at 2 k-points): 36 s on 16 vCPUs (Intel Xeon).", "HSE06+SOC single point (5 atoms, 50 k-points): 2.1 min on 16 vCPUs (Intel Xeon).", "Together these used 43 vCPU-minutes."]}}